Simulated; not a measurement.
{"formula": "K2ReS4", "space_group": "P2_1/m", "property": "relaxed structure and formation energy", "method": {"name": "r²SCAN+rVV10", "program": "dft"}, "notes": ["The values with spin–orbit coupling rest on a further run, with no atom moved and the spins started along c. All the others leave it out.", "The hull is built from a list of measured and predicted phases of these elements, in the same method. Most of those were relaxed by a learned potential and then loosely by DFT, which in a few left the potential's cell as it was.", "In our tests the cohesive energies of 22 transition metals missed by 0.4 eV per atom on average, and a compound carries its elements' errors in proportion.", "The states at the Fermi level are averaged over about 0.1 eV.", "A label such as K1 counts that element's sites, in the structure's order.", "The formation energy is relative to bcc K, hcp Re and orthorhombic S₈.", "Our list of phases has no other structure of this formula, so none was compared.", "The magnetic orders were compared without spin–orbit coupling, which is strong on Re, and can change which is lowest.", "r²SCAN+rVV10 can give a metal moments that are too large, or that the real one lacks, and can choose the wrong order."], "structure": {"cell": {"a": 6.485, "b": 6.701, "c": 9.249, "beta": 110.4}, "sites": [["K", "2e", 0.1452, 0.25, 0.3947], ["K", "2e", 0.2963, 0.25, 0.9817], ["Re", "2e", 0.6741, 0.25, 0.7722], ["S", "2e", 0.827, 0.25, 0.0244], ["S", "2e", 0.918, 0.25, 0.6593], ["S", "4f", 0.4632, 0.5086, 0.7012]], "relaxed_in": "r²SCAN+rVV10", "before_relaxation": {"source": "a calculated one from the Alexandria database", "space_group": "P2_1/m", "cell": {"a": 6.976, "b": 6.866, "c": 9.292, "beta": 108.15}, "sites": [["K", "2e", 0.1942, 0.25, 0.4215], ["K", "2e", 0.2811, 0.25, 0.9652], ["Re", "2e", 0.6917, 0.25, 0.782], ["S", "2e", 0.8399, 0.25, 0.0276], ["S", "2e", 0.9096, 0.25, 0.6544], ["S", "4f", 0.4955, 0.5051, 0.7211]]}}, "values": {"formation_energy_eV_per_atom": -0.912, "energy_above_hull_meV_per_atom": 43, "cohesive_energy_eV_per_atom": 4.08, "band_gap_eV": 0.0, "states_at_fermi_level_per_eV_per_atom": 0.41, "unenhanced_sommerfeld_coefficient_mJ_per_K2_per_mol_of_atoms": 0.96, "density_g_per_cm3": 3.46, "volume_Å3_per_atom": 26.91, "magnetic_order": "ferromagnetic", "kind_of_order_is_decided_in_this_method": true, "net_moment_μB_per_formula_unit": 1.0, "formation_energy_with_spin_orbit_eV_per_atom": -0.903, "band_gap_with_spin_orbit_eV": 0.0, "states_at_fermi_level_with_spin_orbit_per_eV_per_atom": 0.41, "dimensions_of_bonding": 3, "is_polar": false, "nearest_neighbours_Å": {"Re–S": 2.16, "K–S": 3.13}, "neighbours": {"K1": "8 S at 3.27 to 3.39 Å [2 more S at 4.07 Å]", "K2": "9 S at 3.13 to 3.59 Å", "Re": "4 S (2 at 2.16, 1 at 2.18 and 1 at 2.19 Å) [ReS₄ tetrahedron]", "S1": "1 Re at 2.19 Å and 5 K at 3.20 to 3.44 Å", "S2": "1 Re at 2.18 Å and 4 K (1 at 3.13, 1 at 3.27 and 2 at 3.39 Å)", "S3": "1 Re at 2.16 Å and 4 K at 3.23 to 3.59 Å"}, "shortest_distances_of_other_pairs_Å": {"K–Re": 3.61}, "lowest_mixture_of_other_formulas": [{"formula": "K2Re3S6", "space_group": "C2/c", "share_of_atoms": 0.524, "formation_energy_eV_per_atom": -0.939, "structure_is_from": "the Materials Project"}, {"formula": "K2S3", "space_group": "Cmc2_1", "share_of_atoms": 0.476, "formation_energy_eV_per_atom": -0.972, "structure_is_from": "the Materials Project"}], "energy_above_that_mixture_meV_per_atom": 43}, "notes_on_the_results": {"notes": ["DFT reaches this structure both by itself and after a learned potential has taken the relaxation's first steps. No distortion of lower symmetry was looked for, except any that an order of spins or orbitals brings, so the crystal may be unstable against one."], "on_the_method": {"known_error": "On compounds with a large volume per atom in our tests, it missed measured formation enthalpies by 0.06 eV per atom and volumes by 1.7% on average. Its competing phases and elements may have used any of our builds. Put on one zero, their energies agreed within 0.13 meV per atom in nine of ten, but about one magnetic run in fifty ended in another state."}}, "run_times": {"relaxation_and_ground_state": ["The learned potential PET-MAD, first guess at the structure, which DFT may not use (14 atoms): 13 s on 4 vCPUs (Intel Xeon).", "r²SCAN+rVV10 single point, 2 runs (14 atoms, 24 k-points, spin-polarised): 10 to 11 s each on 4 vCPUs (AMD EPYC).", "r²SCAN+rVV10 single point, 26 runs: from 7 s (14 atoms, 120 k-points, light settings) to 1.7 min (28 atoms, 72 k-points, spin-polarised, light settings) on 16 vCPUs, summing to 11 min.", "r²SCAN+rVV10 relaxation, 3 runs (14 atoms, spin-polarised): from 7 s (36 k-points, 2 steps) to 20 s (36 k-points, 6 steps) on 16 vCPUs, summing to 45 s.", "r²SCAN+rVV10 single point with band energies, 3 runs (14 atoms, 240 k-points, spin-polarised): from 21 s (bands at 44 k-points) to 42 s (bands at 11 k-points) on 16 vCPUs, summing to 1.7 min.", "r²SCAN+rVV10 single point with density of states (14 atoms, 60 k-points, 480-point k-mesh for the density of states, spin-polarised): 26 s on 16 vCPUs (Intel Xeon).", "r²SCAN+rVV10+SOC single point with density of states (14 atoms, 60 k-points, 480-point k-mesh for the density of states): 2.6 min on 16 vCPUs (Intel Xeon).", "Together these used 4.3 vCPU-hours."]}}